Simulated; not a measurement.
{"formula": "Sc3PoI7", "space_group": "P3m1", "property": "electric field gradients and quadrupole couplings", "method": {"name": "r²SCAN+rVV10", "program": "dft", "known_error": "In our tests on 74 crystals, 83 quadrupole couplings of various elements lay typically 10% from the measured ones, and within 25% four times in five, though small ones can be far off."}, "notes": ["The gradients are for atoms at rest. Vzz is the tensor's principal value of largest size. A coupling is the size of eQVzz/h, for the isotope's tabulated quadrupole moment Q (Stone, IAEA, INDC(NDS)-0833, 2021). A site's number counts its element's sites in the structure's order.", "Spin–orbit coupling is left out, which can move the gradients at and beside Po and I. In our tests it moved some heavy elements' by next to nothing, and Bi's in Bi₂Se₃ by over half.", "We haven't compared a gradient at Po with measurement, so the known error doesn't cover it.", "The remaining notes are on the crystal's structure and ground state.", "Nearly all the compounds of Po from which the hull is built are copies of like elements' compounds, so a missing competing phase is likelier than usual.", "Without spin–orbit coupling, the gap in r²SCAN+rVV10 of a compound of Pb, Bi or Po can be far wider than the real one, as it is in PbTe and Bi₂Te₃.", "With spin–orbit coupling a gap in r²SCAN+rVV10 is usually too narrow, so it needn't be nearer the real one than the gap without."], "structure": {"cell": {"a": 8.255, "c": 6.82}, "sites": [["Sc", "3d", 0.1613, 0.8387, 0], ["Po", "1a", 0, 0, 0.2616], ["I", "1b", "1/3", "2/3", 0.7439], ["I", "3d", 0.4978, 0.5022, 0.2348], ["I", "3d", 0.8347, 0.1653, 0.7501]], "relaxed_in": "r²SCAN+rVV10", "starting_structure": "a guess, made by putting other elements into a structure that a learned potential had relaxed, and scaling its cell"}, "values": {"sites": {"Sc": {"Vzz_1e21_V_per_m2": 0.37, "asymmetry": 0.61, "isotope": "45Sc", "quadrupole_coupling_size_MHz": 1.95, "highest_NQR_line_MHz": 0.401}, "Po": {"Vzz_1e21_V_per_m2": 3.91, "asymmetry": 0.0}, "I1": {"Vzz_1e21_V_per_m2": -3.71, "asymmetry": 0.0, "Vzz_axis": "along c", "isotope": "127I", "quadrupole_coupling_size_MHz": 61.8, "highest_NQR_line_MHz": 18.5}, "I2": {"Vzz_1e21_V_per_m2": -23.9, "asymmetry": 0.26, "Vzz_axis": "at 89° to its shortest bond (to Sc)", "isotope": "127I", "quadrupole_coupling_size_MHz": 398, "highest_NQR_line_MHz": 118}, "I3": {"Vzz_1e21_V_per_m2": -23.4, "asymmetry": 0.14, "Vzz_axis": "at 89° to its shortest bond (to Sc)", "isotope": "127I", "quadrupole_coupling_size_MHz": 390, "highest_NQR_line_MHz": 116}}}, "ground_state": {"method": "r²SCAN+rVV10", "program": "dft", "energy_above_hull_meV_per_atom": 8, "magnetic_order": "none"}, "notes_on_the_results": {"notes": ["By Löwdin's projections, I1's p orbital along the axis of Vzz holds 1.79 electrons, and the two across it 1.76 each on average; I2's p orbital along the axis of Vzz holds 1.88 electrons, and the two across it 1.73 each on average; I3's p orbital along the axis of Vzz holds 1.87 electrons, and the two across it 1.73 each on average. These counts move charge from anions to cations, so they compare only between sites with like neighbours, and to about 0.03 electron. In our tests an imbalance of under 0.2 electron followed the gradient poorly."]}, "run_times": {"this_property": ["r²SCAN+rVV10 single point with electric field gradients (11 atoms, 150 k-points): 99 s on 4 vCPUs (Intel Xeon).", "r²SCAN+rVV10 single point (11 atoms, 150 k-points): 96 s on 4 vCPUs (Intel Xeon).", "Together these used 13 vCPU-minutes."]}}